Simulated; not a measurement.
{"material": "amorphous SiO₂/largely crystalline HfO₂ with an oxide layer of 50% Ag and 50% Dy", "family": "dipole layers between amorphous silica and largely crystalline hafnia", "design": {"dopant": "Ag", "codopant": "Dy", "share": 50}, "added_cations_1e14_per_cm2": {"Ag": 3.63, "Dy": 3.63}, "method": "Learned potentials made this structure. NEP89 quenched the two films, and PET-MAD relaxed them, and then, with every mass set to 25 u, melted the middle of the stack at 5000 K, held it at 3200 K for 4.5 ps, cooled it to 1400 K in 9 ps and then to 100 K, and relaxed it. r²SCAN in our DFT code at 500 eV (PAW, Γ point, dipole correction) then relaxed it for up to 12 steps, towards 0.12 eV/Å. Atoms tagged 0 stayed where the potentials put them, and those tagged 2 moved as one body. The undoped stacks' and crystalline oxides' values were calculated beforehand in our DFT code, with the same PAW files. A threshold shift is the vacuum step of a blank, which is the same stack with a layer of HfO₂, less this stack's. The learned potential is poor for open 4f shells, so it melted Y in place of Dy, and only the DFT relaxation tells the two apart. There Dy is trivalent, with its 4f electrons held in the core, so their levels are left out of the gap.", "check_against_measurements": "This method missed its check: for six elements, differences between mean shifts were 0.32 V off, where 0.25 was allowed and predicting no change gives 0.44. That supports a large change's direction, and not its size. The other quantities are unchecked. No measured shift was compared for Ag. Measured with Dy alone, in other stacks: about −0.25 V from a 1 nm cap, of which an unknown share reached the interface (Van Elshocht et al., Journal of Vacuum Science and Technology B 27, 209, 2009).", "limits": "There is no silicon channel, gate metal or fixed charge, and the layer was put at the interface by hand. The potentials have no explicit long-range electrostatics. PET-MAD's energies favour large dipoles more than r²SCAN's do, so it probably exaggerates differences between layers. The slab's free faces can set its gap. The melt's height is fixed by an assumed volume for each oxide, which the added thickness mostly repeats.", "note": "This is one small glass. Its step scatters from glass to glass by 0.6 to 1.2 V, depending on the layer, so only the mean of many is a prediction. A state's shares are as our DFT code divides it among the atoms, and another division would give other shares.", "caution": "Some of these results are doubtful; see the notes after them.", "zero_of_the_shifts": "The blank only adds HfO₂ to HfO₂, which should shift nothing, yet its vacuum step lies 0.26 ± 0.05 V from that of the stack with no layer, for an unknown cause. So the zero of these shifts is unsure by about that much, and those from the blank were mostly more negative than the measured ones.", "threshold_shift_of_all_cells_V": {"mean": -0.834, "standard_error": 0.084, "cells": 120, "mean_from_the_stack_with_no_layer": -0.566}, "r2SCAN": {"vacuum_step_hafnia_less_silica_eV": -1.457, "slab_gap_eV": 2.989, "highest_filled_state_shares": {"Si": 0.02, "O": 0.39, "Hf": 0.01, "Dy": 0.01, "Ag": 0.58}, "lowest_empty_state_shares": {"Si": 0.04, "O": 0.5, "Hf": 0.11, "Dy": 0.07, "Ag": 0.29}, "threshold_shift_V": 0.836, "largest_force_left_eV_per_angstrom": 0.081, "dopants": {"Ag": {"effective_coordination_number": 2.92, "oxygen_bond_angstrom": 2.22, "share_of_its_oxygens_on_Si": 0.7, "share_of_its_oxygens_on_Hf": 0.5}, "Dy": {"effective_coordination_number": 5.24, "oxygen_bond_angstrom": 2.236, "share_of_its_oxygens_on_Si": 0.68, "share_of_its_oxygens_on_Hf": 0.42}}, "Si_O_Si_bridges": 41, "oxygens_on_one_Si": 14, "O_O_bonds": 0}, "structure_from_the_learned_potentials": {"cell_angstrom": [10.5, 10.5, 29.0], "elements": "Si O O Si Si O O O O Si O O O Si O Si O Si O O O O Si O Si Si Si Si O O Si O O O Si Si Si Si O O O O Si O O O Si O O O O O O O O Si O O O O O O O O O Si O Si O Si O Si O O O Hf O O Hf O Hf Hf Hf O O Hf Hf O Hf O O O Hf O Hf O O O O O Hf Hf O O Hf O Hf O O O O O O Hf Hf O O Hf O O O O O Hf O Hf O O O Hf O Hf O O O Hf Hf O O Hf O O O O Dy O Ag Ag O O O O Ag O O O Ag Dy Dy Dy", "tags": "0111101011101010110111000111001100110100100001010011111111011110001000012122112121212112222112111121222122111121111221221211222222122112121121211111111111111111", "positions_angstrom": [[6.169, 8.598, 8.606], [8.751, 6.243, 16.636], [9.759, 3.128, 9.901], [8.958, 9.936, 11.34], [9.395, 4.502, 13.963], [3.147, 6.063, 6.846], [3.091, 5.107, 10.805], [7.966, 6.501, 6.103], [5.556, 8.187, 10.081], [8.761, 9.786, 14.54], [0.43, 4.99, 14.281], [3.481, 0.656, 8.266], [5.96, 7.362, 12.592], [1.668, 5.991, 7.536], [7.398, 9.43, 11.488], [1.436, 3.488, 6.237], [6.316, 6.639, 15.61], [2.414, 2.543, 12.742], [7.749, 8.847, 8.797], [2.545, 3.449, 14.136], [5.009, 0.856, 10.298], [1.778, 7.202, 11.62], [9.06, 3.06, 6.583], [9.16, 4.525, 7.227], [2.323, 1.757, 8.454], [10.39, 3.806, 11.232], [5.927, 0.17, 14.89], [1.822, 6.034, 10.524], [2.502, 4.258, 5.224], [5.231, 5.897, 5.446], [8.748, 7.808, 9.553], [9.284, 4.039, 12.394], [0.892, 1.212, 8.975], [1.892, 6.64, 9.016], [6.64, 7.98, 11.322], [1.98, 4.915, 14.722], [6.396, 6.218, 6.59], [7.89, 6.731, 15.337], [6.425, 4.864, 7.527], [9.197, 1.808, 7.616], [9.036, 3.287, 14.969], [5.918, 7.503, 7.446], [6.14, 3.351, 6.95], [2.119, 2.193, 6.901], [5.834, 2.175, 8.02], [2.856, 2.913, 9.436], [3.899, 4.96, 5.874], [0.799, 8.043, 13.996], [10.445, 3.09, 5.643], [4.702, 3.563, 6.201], [2.748, 6.202, 14.023], [3.751, 2.859, 11.9], [0.436, 5.222, 10.706], [1.07, 2.942, 11.936], [5.42, 9.955, 13.561], [3.864, 3.696, 10.477], [5.32, 3.848, 9.996], [9.175, 0.694, 10.285], [7.493, 2.953, 6.068], [3.278, 8.587, 13.153], [7.825, 6.99, 10.668], [9.725, 8.695, 10.513], [2.506, 0.984, 13.051], [9.209, 6.753, 8.434], [0.376, 6.528, 6.616], [5.028, 0.92, 8.685], [9.348, 10.085, 12.969], [9.854, 1.72, 9.099], [5.696, 10.062, 8.185], [9.309, 6.097, 6.986], [1.32, 4.409, 7.597], [2.063, 7.524, 13.18], [7.388, 10.286, 21.958], [4.158, 1.086, 17.884], [2.134, 2.55, 23.724], [5.638, 3.921, 22.248], [3.692, 3.597, 18.202], [0.271, 1.131, 17.989], [3.89, 6.505, 23.351], [3.761, 9.083, 18.127], [2.137, 3.92, 22.251], [5.647, 10.119, 18.202], [9.137, 9.172, 22.251], [5.742, 1.034, 19.805], [5.64, 5.36, 23.775], [7.441, 2.294, 19.582], [0.463, 7.689, 19.61], [7.386, 7.76, 21.767], [0.39, 6.507, 23.351], [0.385, 7.759, 21.767], [9.137, 7.801, 23.724], [5.654, 3.666, 19.953], [2.127, 10.488, 18.02], [5.639, 0.11, 23.774], [2.101, 5.012, 18.467], [5.395, 1.662, 15.126], [4.083, 6.155, 18.396], [9.246, 6.498, 19.82], [2.134, 7.8, 23.726], [7.542, 0.421, 14.717], [2.137, 9.171, 22.252], [7.389, 6.506, 23.35], [3.882, 7.759, 21.768], [9.07, 1.127, 19.75], [0.388, 1.257, 23.349], [0.387, 10.284, 21.961], [0.33, 2.395, 19.615], [2.353, 4.736, 16.272], [2.181, 1.199, 19.64], [5.56, 3.901, 16.41], [0.384, 2.508, 21.765], [2.062, 3.708, 20.122], [7.647, 3.675, 18.006], [9.162, 5.162, 18.338], [7.554, 7.74, 19.669], [9.137, 0.11, 23.774], [3.881, 2.508, 21.765], [5.578, 4.791, 18.162], [0.389, 5.036, 21.961], [2.138, 0.109, 23.775], [0.313, 3.857, 18.189], [5.635, 2.551, 23.72], [2.11, 6.447, 19.932], [3.713, 7.739, 19.646], [2.14, 5.358, 23.776], [3.888, 1.257, 23.349], [9.135, 2.551, 23.72], [3.888, 5.035, 21.961], [5.635, 7.801, 23.722], [9.138, 3.922, 22.249], [6.972, 6.097, 18.765], [7.388, 1.258, 23.347], [3.887, 10.284, 21.961], [2.202, 0.933, 16.243], [2.118, 8.969, 20.134], [5.637, 9.172, 22.25], [3.97, 2.21, 19.652], [7.383, 2.511, 21.764], [7.367, 1.05, 17.732], [9.223, 10.271, 18.161], [9.139, 5.36, 23.774], [9.232, 9.008, 20.025], [7.388, 5.037, 21.959], [5.626, 8.674, 19.973], [5.019, 7.856, 14.419], [7.478, 9.028, 18.127], [6.917, 5.014, 10.464], [0.183, 1.973, 15.738], [0.538, 6.345, 18.005], [9.599, 10.125, 15.892], [9.106, 3.685, 20.115], [0.501, 9.1, 18.082], [0.47, 7.497, 16.071], [5.555, 9.654, 16.098], [8.18, 8.264, 14.714], [8.365, 5.722, 14.129], [1.495, 10.031, 14.723], [3.68, 2.62, 16.167], [7.274, 2.586, 16.061], [4.087, 10.446, 11.96]]}, "structure_after_r2SCAN": {"cell_angstrom": [10.5, 10.5, 29.0], "elements": "Si O O Si Si O O O O Si O O O Si O Si O Si O O O O Si O Si Si Si Si O O Si O O O Si Si Si Si O O O O Si O O O Si O O O O O O O O Si O O O O O O O O O Si O Si O Si O Si O O O Hf O O Hf O Hf Hf Hf O O Hf Hf O Hf O O O Hf O Hf O O O O O Hf Hf O O Hf O Hf O O O O O O Hf Hf O O Hf O O O O O Hf O Hf O O O Hf O Hf O O O Hf Hf O O Hf O O O O Dy O Ag Ag O O O O Ag O O O Ag Dy Dy Dy", "tags": "0111101011101010110111000111001100110100100001010011111111011110001000012122112121212112222112111121222122111121111221221211222222122112121121211111111111111111", "positions_angstrom": [[6.169, 8.598, 8.606], [8.882, 6.755, 16.382], [9.726, 3.172, 9.827], [8.977, 9.989, 11.256], [9.387, 4.897, 13.742], [3.147, 6.063, 6.846], [2.964, 5.094, 10.897], [7.966, 6.501, 6.103], [5.579, 8.179, 10.078], [8.771, 10.141, 14.336], [0.439, 5.413, 13.914], [3.481, 0.656, 8.266], [5.995, 7.496, 12.636], [1.668, 5.991, 7.536], [7.439, 9.483, 11.464], [1.436, 3.488, 6.237], [6.346, 7.006, 15.624], [2.254, 2.728, 12.657], [7.749, 8.847, 8.797], [2.511, 3.796, 13.895], [5.056, 0.953, 10.276], [1.781, 7.374, 11.473], [9.06, 3.06, 6.583], [9.16, 4.525, 7.227], [2.323, 1.757, 8.454], [10.262, 3.969, 11.116], [5.984, 0.579, 14.58], [1.775, 6.101, 10.515], [2.502, 4.258, 5.224], [5.231, 5.897, 5.446], [8.759, 7.817, 9.547], [9.136, 4.308, 12.23], [0.892, 1.212, 8.975], [1.892, 6.64, 9.016], [6.656, 8.054, 11.325], [1.962, 5.276, 14.443], [6.396, 6.218, 6.59], [7.892, 7.134, 15.165], [6.425, 4.864, 7.527], [9.197, 1.808, 7.616], [9.17, 3.7, 14.797], [5.918, 7.503, 7.446], [6.14, 3.351, 6.95], [2.119, 2.193, 6.901], [5.834, 2.175, 8.02], [2.823, 2.963, 9.382], [3.899, 4.96, 5.874], [0.838, 8.385, 13.745], [10.445, 3.09, 5.643], [4.702, 3.563, 6.201], [2.806, 6.534, 13.814], [3.64, 2.795, 11.796], [0.338, 5.381, 10.626], [0.925, 3.125, 11.858], [5.429, 10.259, 13.332], [3.786, 3.747, 10.442], [5.237, 3.967, 9.972], [9.14, 0.728, 10.206], [7.493, 2.953, 6.068], [3.332, 8.869, 12.918], [7.848, 7.038, 10.701], [9.75, 8.74, 10.458], [2.257, 1.194, 13.042], [9.209, 6.753, 8.434], [0.376, 6.528, 6.616], [5.028, 0.92, 8.685], [9.43, 10.307, 12.814], [9.854, 1.72, 9.099], [5.696, 10.062, 8.185], [9.309, 6.097, 6.986], [1.32, 4.409, 7.597], [2.112, 7.823, 12.976], [7.544, 10.912, 21.572], [4.308, 1.638, 17.568], [2.29, 3.177, 23.338], [5.794, 4.548, 21.862], [3.867, 4.176, 17.814], [0.415, 1.641, 17.668], [4.046, 7.132, 22.965], [3.906, 9.619, 17.762], [2.294, 4.547, 21.865], [5.799, 10.675, 17.894], [9.293, 9.798, 21.865], [5.887, 1.623, 19.491], [5.796, 5.987, 23.389], [7.551, 2.892, 19.209], [0.608, 8.244, 19.256], [7.542, 8.386, 21.381], [0.546, 7.134, 22.965], [0.541, 8.386, 21.381], [9.294, 8.428, 23.338], [5.8, 4.276, 19.542], [2.275, 10.998, 17.761], [5.796, 0.737, 23.388], [2.266, 5.561, 18.123], [5.433, 2.067, 14.754], [4.203, 6.727, 17.973], [9.393, 7.079, 19.478], [2.291, 8.427, 23.34], [7.592, 0.821, 14.388], [2.293, 9.798, 21.866], [7.546, 7.133, 22.964], [4.038, 8.386, 21.382], [9.19, 1.733, 19.388], [0.544, 1.884, 22.963], [0.544, 10.911, 21.575], [0.472, 2.934, 19.25], [2.353, 5.127, 15.983], [2.329, 1.81, 19.302], [5.659, 4.338, 15.982], [0.54, 3.135, 21.379], [2.237, 4.302, 19.753], [7.755, 4.226, 17.594], [9.302, 5.66, 18.055], [7.698, 8.282, 19.305], [9.294, 0.736, 23.388], [4.037, 3.135, 21.379], [5.73, 5.4, 17.65], [0.546, 5.662, 21.575], [2.294, 0.736, 23.389], [0.451, 4.381, 17.856], [5.791, 3.178, 23.334], [2.275, 7.035, 19.572], [3.87, 8.296, 19.263], [2.297, 5.985, 23.39], [4.044, 1.884, 22.963], [9.291, 3.178, 23.334], [4.044, 5.662, 21.575], [5.792, 8.428, 23.336], [9.294, 4.549, 21.863], [7.093, 6.619, 18.496], [7.545, 1.885, 22.961], [4.043, 10.911, 21.575], [2.341, 1.364, 15.955], [2.286, 9.57, 19.744], [5.793, 9.799, 21.864], [4.14, 2.82, 19.287], [7.539, 3.138, 21.378], [7.46, 1.586, 17.408], [9.356, 10.801, 17.838], [9.295, 5.987, 23.388], [9.376, 9.593, 19.666], [7.545, 5.664, 21.573], [5.772, 9.265, 19.608], [5.028, 8.244, 14.333], [7.619, 9.566, 17.777], [6.786, 5.177, 10.426], [0.333, 2.365, 15.38], [0.667, 6.85, 17.704], [9.617, 10.537, 15.654], [9.222, 4.284, 19.744], [0.639, 9.629, 17.751], [0.604, 7.844, 15.785], [5.669, 10.113, 15.838], [8.098, 8.657, 14.529], [8.318, 6.082, 13.967], [1.579, 10.236, 14.73], [3.782, 3.082, 15.851], [7.334, 3.014, 15.706], [3.943, 10.812, 11.918]]}, "notes_on_the_results": {"known_limit": "Where our DFT code holds a lanthanide's 4f shell in the core, it uses pslibrary's PAW files with an added f projector. That projector was set by agreement with VASP, so a repeat in VASP isn't wholly independent. "}, "run_times": ["melt and quench of 2 cells with the learned potential PET-MAD, 64 runs (160 atoms): 2,062 to 4,887 s each on 4 vCPUs (AMD EPYC, Intel Xeon).", "r²SCAN relaxation in our DFT code, 120 runs (160 atoms): 135 to 909 s each on 16 vCPUs (AMD EPYC, Intel Xeon).", "HSE06 single point in our DFT code, 3 runs (160 atoms): 547 to 818 s each on 16 vCPUs (AMD EPYC)."]}